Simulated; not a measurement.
{"property": "migration barrier of a dopant or an impurity", "host": "GeO2", "host_structure": "α-quartz", "guest": "Cu", "defect": "interstitial Cu", "charge": 2, "unpaired_electrons": 1, "choice_of_charge": "A rough first look in r²SCAN tried the charges +2, +1 and 0, and set aside 0, for which it had no lowest form that held its carriers. This one was taken as the lowest of the rest over part of the gap. It needn't be the stable one at a given Fermi level.", "definition": "The highest point of the lowest path that was found on which the guest can travel without end in at least one direction, counted from the defect's lowest form (a form is a relaxed local minimum), at a fixed charge and spin. As for diffusion in equilibrium, the path needn't pass through that form, though a guest that starts there has to get out of it first. The guest may take a host atom's site while that atom stays beside it (within 3.3 Å for the lowest form, unless the path has a lower one, and about 4.7 Å on the way, or 0.3 Å more in the larger cell). It leaves out the energy to form the defect, and any trapping at others.", "method": "Plane-wave PAW DFT in our DFT code, on the host's r²SCAN lattice, with the supercell fixed and all atoms free. Forms were relaxed from many starts and joined by climbing-image elastic bands, in r²SCAN at 420 eV, in 72 sites with one mean-value k-point. The search then went on from its low forms and hops in 243 sites with the Γ point. In all it took 113 relaxations and 71 bands in r²SCAN. r²SCAN's barrier is from single points on the deciding structures, at 520 eV with one mean-value k-point. HSE06's adds to each of those the change from r²SCAN to HSE06 in the 72-site cell, where both relaxed the forms and the bands. HSE06 had no search of its own. The number of unpaired electrons was held, and a path on which it changes could be lower. A charged cell has a uniform background, and no correction, which would nearly cancel in a barrier. There is no zero-point, thermal, spin–orbit or added dispersion term.", "known_errors": "Against measured barriers of interstitials, r²SCAN missed 13 in covalent semiconductors, mostly silicon, by 0.11 eV on average (at worst 0.75 too low); 5 of H, Li and He in TiO₂, SnO₂ and In₂O₃ by 0.42 eV on average (at worst 1.15 too low); and 10 loosely measured ones, most in nitrides, by 0.43 eV on average (at worst 1.15 too low). HSE06 did about as well. None was of a halogen or in HfO₂, ZrO₂ or Al₂O₃, and a measured barrier can include trapping or be along a harder direction. The search can miss a lower form or path. A second one, with other random starts and twice the effort, moved 3 of 97 barriers by over 0.1 eV. VASP, on the same structures, came within 0.02 eV of 18 r²SCAN barriers of closed-shell defects in hosts with a gap, on average, and 0.11 at worst.", "migration_barrier_eV": {"r2SCAN": 0.19, "HSE06": 0.15}, "r2SCAN_barrier_is_for_travel": "along [0 0 1]", "directions": {"about": "These are r²SCAN's as relaxed, and those by extent count from form A. Directions and planes are in the conventional cell, and stand for their equivalents, which together may span more dimensions than one path does. All but the lowest had a lighter search, and so are upper bounds.", "r2SCAN_barriers_by_extent_of_travel_eV": {"along [0 0 1]": 0.19, "in all three dimensions": 1.08}}, "path": {"about": "Structures and energies here are r²SCAN's as relaxed, before the final single points, and energies count from form A. A letter stands for all of a form's copies by symmetry, and a hop may be taken either way. Up to five of the lowest forms are listed, with those on the path. Other atoms than those named may lie well off their sites.", "forms": {"A": {"r2SCAN_energy_eV": 0.0, "is": "Cu between the sites. Nearest to the guest are 2 O at 1.89 Å and 2 O at 2.17 Å."}, "B": {"r2SCAN_energy_eV": 0.07, "is": "Cu between the sites. Nearest to the guest are 4 O at 1.96 to 2.04 Å and 1 O at 2.39 Å."}, "C": {"r2SCAN_energy_eV": 0.13, "is": "Cu between the sites. Nearest to the guest are 4 O at 1.88 to 2.14 Å."}, "D": {"r2SCAN_energy_eV": 0.67, "is": "Cu between the sites. Nearest to the guest are 4 O at 1.88 to 2.04 Å."}}, "hops": [{"hop": 1, "between": ["A", "A"], "largest_moves": "Cu by 2.1 Å", "r2SCAN_energies_along_it_eV": [0.0, 0.11, 0.14, 0.14, 0.19, 0.07, 0.0], "is_the_highest": true, "its_moments_or_occupations_change_on_the_way": true}], "a_sequence_of_hops_that_repeats": [1], "at_the_highest_saddle": "Nearest to the guest are 3 O at 1.91 to 1.94 Å and 1 O at 2.19 Å."}, "r2SCAN_as_relaxed_by_sites_in_the_supercell_eV": {"72": 0.17, "243": 0.19, "72, for the larger cell's form and saddle": 0.17}, "structures": {"about": "The cells are the host's r²SCAN ones. The atoms are those within 4.5 Å of the guest, in Å from it, as r²SCAN relaxed them. The saddle needn't lie beside the lowest form.", "space_group": "P3_121 (152)", "conventional_cell_ang": [[4.986, 0.0, 0.0], [-2.493, 4.318, 0.0], [0.0, 0.0, 5.677]], "supercell_ang": [[-7.48, 12.955, 0.0], [-7.48, -12.955, 0.0], [0.0, 8.637, 17.032]], "lowest_form": ["Cu 0.00 0.00 0.00", "O -0.08 1.83 -0.48", "O -0.08 -1.83 0.48", "O 0.58 0.99 1.84", "O 0.58 -0.99 -1.85", "O -2.22 -0.49 1.47", "O -2.22 0.49 -1.47", "Ge 0.87 2.50 0.92", "Ge 0.87 -2.51 -0.92", "Ge -1.80 -2.13 1.03", "Ge -1.80 2.13 -1.03", "O 2.69 0.50 -1.41", "O 2.69 -0.50 1.40", "Ge 1.69 -0.10 2.78", "Ge 1.69 0.09 -2.78", "O 0.64 -1.37 3.32", "O 0.64 1.36 -3.32", "O 2.50 2.71 0.40", "O 2.50 -2.71 -0.40", "O -2.53 2.68 0.44", "O -2.53 -2.68 -0.44", "Ge 3.39 2.04 -0.96", "Ge 3.39 -2.04 0.96", "O 0.23 3.95 1.56", "O 0.23 -3.95 -1.56", "Ge -3.27 -0.02 2.83", "Ge -3.27 0.02 -2.84", "O -1.88 -3.15 2.40", "O -1.88 3.15 -2.40"], "highest_saddle": ["Cu 0.00 0.00 0.00", "O 1.34 0.91 1.00", "O -1.66 -0.89 0.35", "O 0.44 1.32 -1.35", "O 0.41 -2.01 -0.76", "Ge 1.55 2.25 -0.23", "Ge -1.21 -2.54 -0.24", "O 1.29 -1.57 2.15", "Ge -1.17 1.70 -2.16", "Ge 2.46 -0.35 1.72", "O -1.95 2.28 -0.72", "O -1.69 0.11 -2.61", "Ge -2.75 -0.34 1.72", "O -1.62 0.09 2.97", "O 3.36 -0.72 0.29", "O -1.15 2.65 2.11", "Ge 1.39 -2.67 -2.12", "O 0.88 3.70 0.35", "O -1.30 -3.48 1.18", "O 1.23 -1.55 -3.44", "O -3.73 0.94 1.10", "O -2.02 -3.05 -1.66", "O 3.13 2.41 -0.84", "Ge -1.05 1.65 3.56", "O 3.25 0.12 -2.59", "Ge -3.63 2.07 -0.23", "O 0.60 1.42 4.05", "Ge -0.21 4.06 1.71", "O 3.01 -2.90 -1.56"]}, "warnings_in_any_run_including_those_set_aside": {"cutoff_below_recommended": "The cutoff of 420 eV is below the recommended 500 eV.", "changed_orbitals": "An atom's p, d or f electrons moved to other orbitals or atoms between two SCF runs.", "lost_moment": "An atom or the cell lost its initial magnetic moment.", "changed_spin": "The magnetic moment of an atom or the cell changed by 0.2 Bohr magnetons between two SCF runs.", "neb_electronic_states": "The barrier may be based on energies from two different electronic states.", "neb_end_point": "The first end point is at least 0.112 eV higher than another geometry on the same side of the energy maximum, so the barrier from this end point is underestimated."}, "run_times": ["a first look at one charge, with several r²SCAN relaxations side by side, in our DFT code (73 atoms): 387 s on 16 vCPUs (AMD EPYC).", "a stretch of the search, which is many r²SCAN relaxations and elastic bands, in our DFT code, 6 runs (73 to 244 atoms): 618 to 7,150 s each on 16 vCPUs (AMD EPYC).", "r²SCAN single point, in our DFT code, 2 runs (73 atoms): 17 to 18 s each on 16 vCPUs (AMD EPYC).", "r²SCAN single point, at the higher cutoff and on the finer mesh, in our DFT code, 6 runs (244 atoms): 183 to 255 s each on 16 vCPUs (AMD EPYC).", "relaxations in r²SCAN and then in HSE06, in our DFT code, 3 runs (73 atoms): 204 to 248 s each on 16 vCPUs (AMD EPYC).", "elastic bands in r²SCAN and then in HSE06, with their ends' relaxations, in our DFT code, 3 runs (73 atoms): 815 to 1,511 s each on 16 vCPUs (AMD EPYC).", "HSE06 single point, in our DFT code (73 atoms): 146 s on 16 vCPUs (AMD EPYC)."]}